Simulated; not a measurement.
{"formula": "Sr3GeS4", "space_group": "Pmn2_1", "property": "Seebeck coefficient against doping and temperature", "of": {"carriers": "holes"}, "method": {"name": "Boltzmann equation at a constant relaxation time, on r²SCAN's bands with spin–orbit coupling and without rVV10", "program": "The DFT code and BoltzTraP2 26.3.1", "known_error": "In our only tests with gaps over 1 eV in r²SCAN, on three oxides and TiCoSb, whose gaps reach 2.2 eV, it fell short of all 14 measured coefficients, typically by a third. Our checks add no k-points between the lines that a note describes, so a value can occasionally be off by several times what they show, above all where many bands cross near an edge, as in a supercell."}, "notes": ["Each mass is that of one parabolic band with as many holes and the same conductivity or Seebeck coefficient.", "The values without an axis are for grains of all orientations side by side.", "While one sign of carrier conducts, the coefficient depends on how the relaxation time changes with energy, and not on its length. The second set of values has scattering in proportion to the density of states, which in doped crystals missed measurements by more, nearly always falling short, and sometimes had the wrong sign.", "The highest power factor is sought among the dopings of 10¹⁷ to 10²¹ per cm³ that give the coefficient the carriers' own sign, and leave the Fermi level within 0.5 eV of the gap.", "Doping only moves the Fermi level in the static crystal's bands, which is crude at 10²¹ per cm³. Phonon drag and polarons are left out, and whether the crystal can be so doped or so heated isn't calculated.", "The remaining notes are on the crystal's structure and ground state.", "The gap in r²SCAN+rVV10 is typically 20 to 30% too narrow, by our tests."], "structure": {"cell": {"a": 11.847, "b": 5.963, "c": 5.966}, "sites": [["Sr", "2a", 0, 0.2444, 0], ["Sr", "4b", 0.2499, 0.249, 0.4967], ["Ge", "2a", 0, 0.7767, 0.4672], ["S", "2a", 0, 0.1764, 0.4975], ["S", "2a", 0, 0.7471, 0.068], ["S", "4b", 0.2487, 0.7496, 0.4949]], "relaxed_in": "r²SCAN+rVV10", "starting_structure": "a calculated one from the Alexandria database"}, "values": {"net_doping_per_cm3": [1e+18, 1e+19, 1e+20, 1e+21], "seebeck_coefficient_microvolt_per_K": {"300 K": [517, 321, 142, 31], "600 K": [603, 406, 213, 67], "900 K": [656, 458, 263, 97]}, "seebeck_coefficient_with_scattering_by_density_of_states_microvolt_per_K": {"300 K": [458, 264, 99, -13], "600 K": [550, 353, 164, 4], "900 K": [599, 401, 206, 31]}, "seebeck_coefficient_by_axis_microvolt_per_K": {"a": {"300 K": [479, 282, 103, 88], "600 K": [591, 394, 215, 156], "900 K": [702, 505, 320, 191]}, "b": {"300 K": [521, 325, 145, 28], "600 K": [605, 407, 214, 61], "900 K": [653, 455, 259, 87]}, "c": {"300 K": [521, 325, 145, 25], "600 K": [604, 406, 212, 57], "900 K": [651, 453, 257, 85]}}, "conductivity_over_relaxation_time_1e18_per_ohm_m_s": {"300 K": [0.04, 0.4, 3.7, 21], "600 K": [0.033, 0.33, 3.1, 20], "900 K": [0.027, 0.26, 2.5, 18]}, "conductivity_over_relaxation_time_by_axis_1e18_per_ohm_m_s": {"a": {"300 K": [0.011, 0.1, 0.75, 4.1], "600 K": [0.0067, 0.066, 0.58, 5.1], "900 K": [0.0058, 0.058, 0.56, 5.7]}, "b": {"300 K": [0.056, 0.56, 5.3, 31], "600 K": [0.047, 0.47, 4.4, 28], "900 K": [0.038, 0.37, 3.6, 24]}, "c": {"300 K": [0.055, 0.54, 5.1, 29], "600 K": [0.046, 0.45, 4.3, 27], "900 K": [0.036, 0.36, 3.5, 23]}}, "fermi_level_below_the_valence_band_top_eV": {"300 K": [-0.09, -0.03, 0.05, 0.25], "600 K": [-0.24, -0.12, 0.01, 0.23], "900 K": [-0.42, -0.24, -0.05, 0.2]}, "conductivity_mass_in_electron_masses": {"300 K": [0.7, 0.7, 0.76, 1.3], "600 K": [0.85, 0.86, 0.9, 1.4], "900 K": [1.1, 1.1, 1.1, 1.6]}, "seebeck_mass_in_electron_masses": {"300 K": [1.2, 1.2, 1.2, 1.0], "600 K": [1.2, 1.2, 1.2, 1.2], "900 K": [1.2, 1.2, 1.2, 1.2]}, "highest_power_factor_over_relaxation_time_1e10_W_per_m_K2_s": {"300 K": 7.5, "600 K": 15, "900 K": 22}, "doping_at_that_power_factor_per_cm3": {"300 K": 9e+19, "600 K": 2e+20, "900 K": 3e+20}, "seebeck_coefficient_at_that_power_factor_microvolt_per_K": {"300 K": 150, "600 K": 168, "900 K": 172}, "gap_of_these_bands_eV": 2.36}, "ground_state": {"method": "r²SCAN+rVV10", "program": "dft", "energy_above_hull_meV_per_atom": 56, "magnetic_order": "none"}, "notes_on_the_results": {"notes": ["The bands have a gap of 2.36 eV, against a gap of 2.37 eV without spin–orbit coupling.", "Within 0.3 eV of their top, the valence bands have maxima at the zone-boundary point k = (0.5, 0.5, 0.5) (one valley, shared by 2 bands). Here k is in the reciprocal axes of the conventional cell. Valleys with a barrier of under 15 meV between them count as one. Where two bands cross, the interpolation can make the crossing look like a valley.", "The sums count the calculated bands' states within 1.2 eV of the band edges, with BoltzTraP2's limit on the Fermi function's argument (fd._FD_XMAX) set to 60. For the second set, our script finds the mean squared velocity at each energy in bins of 0.005 meV, on up to eight randomly shifted k-meshes.", "BoltzTraP2 interpolated the bands from 648 k-points that symmetry leaves distinct, and misses further points near the edges by about 1 meV. The crystal's lattice planes lie up to 11.8 Å apart, so each k-point near a band edge was put on a line of 16 across the zone, at right angles to those planes. As a check, the sums were repeated with lines of half as many, and with a Fourier series that is smoother from one line to the next, each time with other random shifts. That changes the given tables of Seebeck coefficients and conductivities by 2% or less, with a coefficient's size taken as at least 86 μV/K and at most 500."]}, "run_times": {"this_property": ["r²SCAN single point, 2 runs (16 atoms): 18 s (24 k-points) and 38 s (100 k-points) on 4 vCPUs (AMD EPYC).", "r²SCAN single point with band energies (16 atoms, 24 k-points, bands at 57 k-points): 19 s on 16 vCPUs (AMD EPYC).", "r²SCAN single point with band energies (16 atoms, 24 k-points, bands at 14 k-points): 25 s on 4 vCPUs (AMD EPYC).", "r²SCAN+SOC single point with band energies, 3 runs (16 atoms, 24 k-points): from 31 s (bands at 27 k-points) to 74 s (bands at 94 k-points) on 16 vCPUs (AMD EPYC), summing to 2.7 min.", "r²SCAN+SOC single point with band energies, 2 runs (16 atoms, 24 k-points, bands at 237 k-points): 7.0 to 8.1 min each on 16 vCPUs (Intel Xeon).", "BoltzTraP2, band interpolation and Boltzmann transport, 3 runs (16 atoms, 30 bands): from 22 s (349 irreducible k-points) to 24 s (648 irreducible k-points) on 4 vCPUs (AMD EPYC), summing to 69 s.", "BoltzTraP2, band interpolation and search for valleys (16 atoms, 30 bands, 180 irreducible k-points): 3 s on 4 vCPUs (AMD EPYC).", "Together these used 5.0 vCPU-hours."]}}